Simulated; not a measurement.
{"formula": "Rb5Ge2O6", "space_group": "C2/c", "property": "relaxed structure and formation energy", "method": {"name": "r²SCAN", "program": "dft", "known_error": "On oxides and halides in our tests, it missed measured formation enthalpies by 0.07 eV per atom and volumes by 1% on average. Its competing phases and elements may have used any of our builds. Put on one zero, their energies agreed within 0.13 meV per atom in nine of ten, but about one magnetic run in fifty ended in another state."}, "notes": ["A learned potential took the relaxation's first steps, and DFT finished it. No distortion of lower symmetry was looked for, except any that an order of spins or orbitals brings, so the crystal may be unstable against one.", "The hull is built from a list of measured and predicted phases of these elements, in the same method. Most of those were relaxed by a learned potential and then loosely by DFT, which in a few left the potential's cell as it was.", "The states at the Fermi level are averaged over about 0.1 eV.", "A label such as Rb1 counts that element's sites, in the structure's order.", "The formation energy is relative to bcc Rb, diamond Ge and O₂ molecules.", "Our list of phases has no other structure of this formula, so none was compared."], "values": {"formation_energy_eV_per_atom": -1.679, "energy_above_hull_meV_per_atom": 129, "cohesive_energy_eV_per_atom": 3.87, "band_gap_eV": 0.0, "states_at_fermi_level_per_eV_per_atom": 0.12, "unenhanced_sommerfeld_coefficient_mJ_per_K2_per_mol_of_atoms": 0.28, "density_g_per_cm3": 3.74, "volume_Å3_per_atom": 22.83, "magnetic_order": "none", "dimensions_of_bonding": 3, "is_polar": false, "nearest_neighbours_Å": {"Ge–O": 1.73, "Rb–O": 2.79}, "neighbours": {"Rb1": "6 O (2 at 2.98, 2 at 3.20 and 2 at 3.38 Å)", "Rb2": "8 O at 2.93 to 3.75 Å, 4 Ge at 3.64 to 3.79 Å and 2 Rb at 3.73 and 3.74 Å", "Rb3": "5 O at 2.79 to 3.01 Å", "Ge": "4 O at 1.73 to 1.88 Å [GeO₄, with angles of 87 to 118°]", "O1 and O2": "1 Ge at 1.73 to 1.74 Å and 5 Rb at 2.79 to 3.20 Å", "O3": "2 Ge at 1.85 and 1.88 Å (93° apart) and 6 Rb (1 at 2.91 and 5 at 3.38 to 3.75 Å)"}, "shortest_distances_of_other_pairs_Å": {"Ge–Ge": 2.71, "Rb–Ge": 3.42, "Rb–Rb": 3.68}, "lowest_mixture_of_other_formulas": [{"formula": "Rb6Ge2O7", "space_group": "P2_1/c", "share_of_atoms": 0.865, "formation_energy_eV_per_atom": -1.837, "structure_is_from": "the Materials Project"}, {"formula": "Rb2GeO3", "space_group": "P2_1/c", "share_of_atoms": 0.115, "formation_energy_eV_per_atom": -1.893, "structure_is_from": "the Materials Project"}, {"formula": "Ge", "share_of_atoms": 0.019}], "energy_above_that_mixture_meV_per_atom": 129}, "structure": {"cell": {"a": 11.069, "b": 7.521, "c": 14.56, "beta": 101.57}, "sites": [["Rb", "4e", 0, 0.0967, 0.25], ["Rb", "8f", 0.0551, 0.2346, 0.996], ["Rb", "8f", 0.1498, 0.4319, 0.7136], ["Ge", "8f", 0.2257, 0.3656, 0.4274], ["O", "8f", 0.0763, 0.4353, 0.3824], ["O", "8f", 0.1588, 0.0677, 0.6303], ["O", "8f", 0.2264, 0.1178, 0.4433]], "relaxed_in": "r²SCAN", "before_relaxation": {"source": "a calculated one from the Alexandria database", "space_group": "C2/c", "cell": {"a": 11.245, "b": 7.63, "c": 14.756, "beta": 101.23}, "sites": [["Rb", "4e", 0, 0.0912, 0.25], ["Rb", "8f", 0.0551, 0.2355, 0.9961], ["Rb", "8f", 0.1497, 0.4342, 0.7132], ["Ge", "8f", 0.226, 0.3654, 0.4271], ["O", "8f", 0.0776, 0.4379, 0.3829], ["O", "8f", 0.1588, 0.07, 0.6318], ["O", "8f", 0.2253, 0.1168, 0.4433]]}}, "notes_on_the_results": {"notes": ["Through its 4 O, Ge shares an edge with 1 Ge. That count leaves out Rb.", "No moments survive from a start with parallel spins.", "Its Fermi level lies about 1.3 eV above a gap of about 3.2 eV, with 2 electrons between them for every 26 atoms."]}, "run_times": {"relaxation_and_ground_state": ["The learned potential PET-MAD, first guess at the structure, which DFT may not use (26 atoms): 15 s on 4 vCPUs (AMD EPYC).", "r²SCAN single point, 3 runs (26 atoms): from 14 s (16 k-points, spin-polarised) to 24 s (32 k-points, spin-polarised, light settings) on 16 vCPUs, summing to 53 s.", "r²SCAN single point (26 atoms, 32 k-points, light settings): 27 s on 4 vCPUs (Intel Xeon).", "r²SCAN relaxation (26 atoms, 75 k-points, 6 steps): 39 s on 16 vCPUs (Intel Xeon).", "r²SCAN single point with band energies (26 atoms, 96 k-points, bands at 126 k-points): 51 s on 16 vCPUs (Intel Xeon).", "Together these used 41 vCPU-minutes."]}}